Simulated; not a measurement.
{"formula": "RbOH·H2O", "space_group": "Cmc2_1", "property": "Seebeck coefficient against doping and temperature", "of": {"carriers": "electrons"}, "method": {"name": "Boltzmann equation at a constant relaxation time, on r²SCAN's bands with spin–orbit coupling", "program": "The DFT code and BoltzTraP2 26.3.1", "known_error": "In our only tests with gaps over 1 eV in r²SCAN, on three oxides and TiCoSb, whose gaps reach 2.2 eV, it fell short of all 14 measured coefficients, typically by a third."}, "notes": ["BoltzTraP2 interpolated the bands from 114 k-points that symmetry leaves distinct, and misses further points near the edges by about 2 meV.", "Each mass is that of one parabolic band with as many electrons and the same conductivity or Seebeck coefficient.", "The values without an axis are for grains of all orientations side by side.", "While one sign of carrier conducts, the coefficient depends on how the relaxation time changes with energy, and not on its length. The second set of values has scattering in proportion to the density of states, which in doped crystals missed measurements by more, nearly always falling short, and sometimes had the wrong sign.", "The highest power factor is sought among the dopings of 10¹⁷ to 10²¹ per cm³ that give the coefficient the carriers' own sign, and leave the Fermi level within 0.5 eV of the gap.", "Doping only moves the Fermi level in the static crystal's bands, which is crude at 10²¹ per cm³. Phonon drag and polarons are left out, and whether the crystal can be so doped or so heated isn't calculated.", "The remaining notes are on the crystal's structure and ground state.", "The gap in r²SCAN is typically 20 to 30% too narrow, by our tests."], "caution": "Some of these results are doubtful; see the notes after them.", "structure": {"cell": {"a": 4.225, "b": 10.909, "c": 5.973}, "sites": [["Rb", "4a", 0, 0.1526, 0], ["O", "4a", 0, 0.1592, 0.4905], ["O", "4a", 0, 0.4666, 0.1015], ["H", "4a", 0, 0.4892, 0.2582], ["H", "8b", 0.1914, 0.1088, 0.5355]], "relaxed_in": "r²SCAN", "starting_structure": "a calculated one from the Materials Project"}, "values": {"net_doping_per_cm3": [1e+18, 1e+19, 1e+20, 1e+21], "seebeck_coefficient_microvolt_per_K": {"300 K": [-391, -202, -62, null], "600 K": [-481, -286, -115, null], "900 K": [-534, -338, -156, null]}, "seebeck_coefficient_with_scattering_by_density_of_states_microvolt_per_K": {"300 K": [-342, -160, -40, null], "600 K": [-433, -240, -81, null], "900 K": [-486, -290, -115, null]}, "seebeck_coefficient_by_axis_microvolt_per_K": {"a": {"300 K": [-391, -202, -62, null], "600 K": [-481, -286, -115, null], "900 K": [-534, -337, -155, null]}, "b": {"300 K": [-391, -202, -62, null], "600 K": [-481, -286, -115, null], "900 K": [-534, -337, -155, null]}, "c": {"300 K": [-392, -202, -63, null], "600 K": [-482, -287, -116, null], "900 K": [-535, -339, -157, null]}}, "conductivity_over_relaxation_time_1e18_per_ohm_m_s": {"300 K": [0.062, 0.61, 5.9, null], "600 K": [0.06, 0.6, 5.8, null], "900 K": [0.059, 0.59, 5.7, null]}, "conductivity_over_relaxation_time_by_axis_1e18_per_ohm_m_s": {"a": {"300 K": [0.061, 0.6, 5.8, null], "600 K": [0.059, 0.59, 5.7, null], "900 K": [0.058, 0.58, 5.6, null]}, "b": {"300 K": [0.06, 0.6, 5.8, null], "600 K": [0.059, 0.59, 5.7, null], "900 K": [0.058, 0.58, 5.6, null]}, "c": {"300 K": [0.063, 0.63, 6.1, null], "600 K": [0.062, 0.62, 6.1, null], "900 K": [0.061, 0.61, 6.0, null]}}, "fermi_level_above_the_conduction_band_bottom_eV": {"300 K": [-0.05, 0.02, 0.17, null], "600 K": [-0.16, -0.03, 0.15, null], "900 K": [-0.29, -0.1, 0.13, null]}, "conductivity_mass_in_electron_masses": {"300 K": [0.46, 0.46, 0.48, null], "600 K": [0.47, 0.47, 0.48, null], "900 K": [0.48, 0.48, 0.49, null]}, "seebeck_mass_in_electron_masses": {"300 K": [0.45, 0.45, 0.46, null], "600 K": [0.45, 0.46, 0.46, null], "900 K": [0.46, 0.46, 0.46, null]}, "highest_power_factor_over_relaxation_time_1e10_W_per_m_K2_s": {"300 K": 2.8, "600 K": 7.8, "900 K": 14}, "doping_at_that_power_factor_per_cm3": {"300 K": 3e+19, "600 K": 8e+19, "900 K": 1e+20}, "seebeck_coefficient_at_that_power_factor_microvolt_per_K": {"300 K": -130, "600 K": -132, "900 K": -135}, "gap_of_these_bands_eV": 5.05}, "ground_state": {"method": "r²SCAN", "program": "dft", "energy_above_hull_meV_per_atom": 0, "magnetic_order": "none"}, "notes_on_the_results": {"notes": ["The bands have a gap of 5.05 eV, against a gap of 5.06 eV without spin–orbit coupling.", "Within 0.3 eV of their bottom, the conduction bands have minima at Γ (one valley).", "A null Seebeck coefficient at one doping is where the Fermi level would lie over 0.5 eV beyond the gap, which wasn't calculated."]}, "run_times": {"this_property": ["r²SCAN+SOC single point with band energies, 3 runs (12 atoms, 80 k-points): from 6 s (bands at 27 k-points) to 12 s (bands at 60 k-points) on 16 vCPUs (AMD EPYC), summing to 28 s.", "BoltzTraP2, band interpolation and Boltzmann transport (12 atoms, 14 bands, 114 irreducible k-points): 7 s on 4 vCPUs (AMD EPYC).", "BoltzTraP2, band interpolation and search for valleys (12 atoms, 14 bands, 114 irreducible k-points): 4 s on 4 vCPUs (AMD EPYC).", "Together these used 8.2 vCPU-minutes."]}}